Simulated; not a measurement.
{"film": "Rh", "face": "Rh(100)", "precursor": "[RhCl(CO)2]2", "co_reactants": ["NH3"], "about": "A calculated cycle of thermal atomic layer deposition (ALD), in growth on one face of the film itself, so it says nothing of nucleation on another material. Its values are calculated, and use a measurement only where they say so. The precursor and the process may never have been tried, and volatility wasn't calculated. * marks an adsorbed species, (g) a gas and (s) a solid. Formulas show which atoms are joined, and no multiple bonds.", "caveat": "In rev-vdW-DF2's tests of this slab with Cl, CO and an adatom, a finer k-mesh than the energies' moved an energy of adsorption by up to 0.01 eV (0.6%), a wider cell (where the site was the same) by 0.007 eV (0.4%), and more held layers by 0.02 eV (1.1%), where the percentages are of those energies' mean size.", "series": ["Thermal ALD on Rh(100) with NH3, in which the metal's precursor changes", "Thermal ALD on Rh(100) from [RhCl(CO)2]2, in which the co-reactant changes", "Thermal ALD from [RhCl(CO)2]2 and NH3, in which the film or its face changes"], "conditions": "[RhCl(CO)2]2 at 10 Pa for 2 s, then NH3 at 100 Pa for 10 s, each followed by 5 s in vacuum. Single RhCl(CO)2 units are in equilibrium with larger molecules, which are taken to land as such units with no barrier.", "method": {"slab": "The slab was cut from the crystal at rev-vdW-DF2's lattice (a = 3.811 Å), and is 7.6 Å thick, with its lowest 60% of atoms held. In rev-vdW-DF2 its surface energy is 14% above that of the lowest face that was tried, (111).", "dft": "Plane-wave PAW DFT in our DFT code. Each adsorbed fragment and each step was calculated alone on a slab about 11 to 14 Å wide. Learned potentials proposed poses and paths, and rev-vdW-DF2 gave the structures and the adsorbates' harmonic vibrations. r²SCAN+rVV10, optB88-vdW and RPBE are single points on those. optB88-vdW is close kin to rev-vdW-DF2, so their agreement shows little. RPBE has no dispersion, and can leave a molecule unbound on those structures, which acts as a false barrier to its landing, so its kinetics means little for bulky precursors.", "network": "The steps were listed by rule: the loss of each ligand, the scissions of small fragments, chosen transfers of H and of ligands, and the ways to volatile products. A step outside that list may be faster. A metal complex or silane that any of our cycles doses is taken only in the pose in which it lands, even where a step makes it on the face. Some have a form that is lower by 0.2 to about 2 eV, so such a step can be far too slow. No step here joins C* to C2*, which can matter. ", "rates": "Harmonic transition-state theory, on the adsorbates' own modes less a saddle's lowest, with those under 50 cm⁻¹ raised to that, and ideal gases with their full entropy. There's no tunnelling, and equivalent paths count once. Diffusion and a molecule's landing in its adsorbed state are assumed to have no barrier. An atom joins or leaves a solid, with no barrier, as a bare adatom. On a flat face a lone one usually lies well above the solid, so the last ligand may leave more easily at a real step or island. A metal atom can also do so with one of the face's O, as at a kink, and in a further run with one halogen. Either can give etching, which may or may not be real. Where DFT's layers of a compound film's own elements, or of Al or Zn, gather into islands, atoms also pass straight between those and the solids, which can speed etching as well as growth, though a step's values are a lone adatom's. Other atoms first have to leave theirs.", "simulation": "Our own mean-field rate equations, with 15 sites a nm² and nothing fitted to measurements, ran from the clean face for up to 100 cycles. Residues can go on building up for thousands, so even a growth that isn't marked as still changing may later fall, or stop. By-products never return, one with a metal, Si or B but no C or H leaves no faster than its vapour pressure in that functional allows (where it isn't also a reactant, and the calculated solids and 100 Pa of O2 can make it up; RPBE's is often many powers of ten above the others', and can give false etching), and the face keeps its structure. In a cycle, residues stay on top and block the face, and a solid that their chemical potentials favour is only noted. The precursor was also run by itself, on the steps that all its cycles on this face share, and once more with its metal's carbides, nitrides, oxides and phosphides free to grow and one atomic layer of the film within reach. Any carbon of its own can also become graphite, with no barrier, in a third such run, and in no other. In those three its own O, and its N except on a nitride, are crowded as its other fragments are. No other solid has a surface of its own, so the model can miss the growth of an oxide that ends a real window. The cycles ended sooner only where they repeated exactly, or were very slow to integrate. Any others are marked as still changing if their deposit varied by over 5% plus 0.005 atoms a nm² in the last 30, unless they swing. A swing's mean can depend on the time steps. Bare foreign adatoms that are under 1e-20 a site name no solid, unless the face also holds islands of them, or bare carbon chains. A gas whose solids weren't calculated is assumed to have another halide's vapour pressure: RhCl3 takes RhI3's. In rev-vdW-DF2 at 300 °C, 37 pairs of one metal's like chlorides, bromides and iodides, of which at least one was under 100 Pa, differed by a mean 0.8 powers of ten (6% of the free energy of vaporisation), and Mo's and Rh's fluorides by up to 4.", "crowding": "A fragment's binding weakens as in DFT's layers of it, or of one with the same two or more atoms other than H, and steeply beyond the densest, which a small cell can make too sharp for a large ligand. Any other, and NH3, is raised by the layer's spreading pressure times its van der Waals footprint, and if it's volatile by at most its binding. Any attraction in DFT's layers is left out, unless single atoms gather into islands. A gas with a calculated vapour pressure counts as volatile above 1e-4 Pa, a sharp switch that can itself start or stop the growth. Only this cycle's own layers lend their curves, so another cycle on this face may crowd the same fragment differently. A molecule that may lie on top of the layer takes almost no room, so one that evaporates slowly can pile up past a layer. A metal complex's saddle is raised as its reactants are, and any other by the mean of its two sides. There are no hydrogen bonds between unlike species, so NH3 and H2O are hindered too much. In 5678 of our rev-vdW-DF2 calculations of a fragment or a saddle in a layer of another, made after this rule was chosen, the mean rise was 0.52 eV, and 0.80 eV by this rule, whose mean error was 0.50 eV (77% of the rises' mean size). 40% of those layers were of O, CO, Cl or F, and 75% on pure metals. A full layer can jam, since a step's products need their whole size in it, which can give a false lack of growth. Growth can be very sensitive to those sizes: making one residue 7% smaller cut one cycle's a hundredfold, and giving fragments that differ only in H their own sizes, in place of one, moved some onsets by over 200 K, in several functionals alike. The model also assumes that H crowds only H, that bare metal atoms crowd only each other, that a co-reactant's own O, N, halogen, Si, B, Al or Zn species crowd only each other (but for O beside a halide or oxide precursor), and that all the rest crowd each other. In DFT's layers those groups do crowd each other. The assumption stands in for a real layer's defects and for reactions on top of it, so the groups' amounts can add up to more than a real face holds. One further run has a single group."}, "checks_against_measurements": ["This model missed our pass mark against published processes (70% of each outcome right, and temperatures within 50 K, better than guessing their median and 75% in order). So did an earlier version, whose cases guided its changes. It ran at its own doses, on flat faces, and is fitted to no case, but wasn't built blind to any. Growth counted, self-limited or not, at any temperature that the paper tried, unless one foreign solid stayed favoured. The figures are rev-vdW-DF2's. Its new cases are too few for a pass. Of 6 processes that grew the metal, it grew it in 3, but all of those are just old cases with one more dose. In 6 that grew an oxide or a nitride, it grew no metal, but nothing else either. For 7 precursors, its temperatures of decomposition were a mean 219 K from the published ones (42% of the absolute temperature; +162 K with its sign), or 120 K (23%; +40 K) if their carbon can become graphite, against 85 K for guessing their median. Many of the published ones are only upper bounds, and one is disputed. On the old cases, which are no test of the changes, it grew the metal in 19 of the 24 that did (RPBE in 4, and rev-vdW-DF2 in 2 if every adsorbate crowds every other), and wrongly in 3 of the 11 that didn't. It was off by 78 K (16%; +58 K) in 18 lowest reported temperatures of growth, against 47 K for guessing, and by 267 K (50%; +255 K) in 8 of decomposition, or 126 K (24%; +37 K) with graphite, against 86 K. Temperatures outside 50 to 650 °C count as those ends, and without graphite 9 of the 15 precursors didn't decompose below 650 °C. Most of the processes that grew the metal burn the ligands of Ru, Rh or Ir, and none confirms the model's growth from a chloride, or of a silicide or an aluminide.", "The model also missed our pass mark on published processes for Co, Cu, Ni, Pt, W and four nitrides, with no silicide or aluminide among them. They were listed beforehand, but the model was then changed after runs on closely related cycles, and a few weren't calculated. In rev-vdW-DF2 it grew the metal in 13 of 15 that did (7 if every adsorbate crowds every other, and 4 in RPBE), though two of those were only a Cu precursor's own decomposition. The count stayed at 13 until more of nitrogen's steps were added, which made it 14, but that came after these results had been seen, so the gain is no test. It grew the metal in just 2 of 12 more that had been set aside as poorer tests. It grew a conducting nitride in 2 of 10 that did, and only from 450 °C. Of 28 that gave an oxide, another nitride or nothing, it wrongly grew the conductor in 11 (4 with that crowding), and nothing in 14. With O₂ or O₃ as the only co-reactant, all 12 processes of Co, Cu, Ni and W really gave oxides, but it gave the metal in 7. It was off by a mean 122 K (23% of the absolute temperature; +89 K with its sign) in 11 lowest reported temperatures of growth, most of all on the nitrides, against 79 K for guessing their median. In 11 temperatures of decomposition, many only bounds and none on Cu or Ni, it was off by 264 K (51%; +264 K), or 135 K (26%; +84 K) with graphite, against 66 K. Those figures count as 650 °C the 2 that didn't grow below that, and the 7 that didn't decompose (1 with graphite).", "Against the tabulated enthalpies of 26 whole reactions of 12 precursors (halides, carbonyls and RuO₄), for each molecule of precursor, the mean absolute error was 1.57 eV (47% of the mean size) in rev-vdW-DF2, 1.59 (47%) in r²SCAN+rVV10, 1.94 (57%) in optB88-vdW and 1.76 (52%) in RPBE. Every one was too far uphill in every method, so the methods' spread doesn't show this error. VASP repeated three of them in all but RPBE, and was a further 0.05 to 0.36 eV uphill (2% to 13% of the error). In rev-vdW-DF2, 93 differences between them of over 0.3 eV (5.1 on average) were 15% off, and 95% had the right sign. So rev-vdW-DF2 missed our pass mark (0.5 eV and 15%). For 3 that burn two precursors' ligands, the mean absolute error was 5.53 eV (8.9% of the mean size) in rev-vdW-DF2, 4.46 (7.1%) in r²SCAN+rVV10, 5.67 (9.1%) in optB88-vdW and 4.88 (7.8%) in RPBE. So rev-vdW-DF2 missed our pass mark (the same).", "Against 15 barriers of small molecules on Ru, Rh, Ir and NiAl, derived from measurements (three are those of functionals that match molecular beams, one of them RPBE), the mean absolute error was 0.41 eV (46% of the mean size) in rev-vdW-DF2, 0.50 (55%) in r²SCAN+rVV10, 0.35 (39%) in optB88-vdW and 0.16 (18%) in RPBE. On average rev-vdW-DF2 put the 7 from the gas 0.56 eV (77%) too low, the 5 splittings on the surface 0.29 eV (31%) too low and the 3 recombinations 0.28 eV (22%) too high. In rev-vdW-DF2, 29 differences between them of over 0.2 eV (0.87 on average) were 58% off, and 86% had the right sign. So rev-vdW-DF2 missed our pass mark (0.2 eV and 25%, with differences under 50% off and 85% right in sign). RPBE met it. Trends between faces are barely tested. No measured case had a halogen, a precursor or a large ligand, or was on Mo or a silicide.", "Against 9 binding energies of H, O and small molecules on Ru, Rh and Ir, derived from measurements, the mean absolute error was 0.33 eV (29% of the mean size) in rev-vdW-DF2, 0.49 (43%) in r²SCAN+rVV10, 0.33 (29%) in optB88-vdW and 0.29 (25%) in RPBE. In rev-vdW-DF2, all of them were too strong. RPBE's error is mostly that of NH₃ and two alkanes, which it binds too weakly or not at all. In rev-vdW-DF2, 7 differences between them of over 0.2 eV (0.61 on average) were 25% off, and 100% had the right sign. So rev-vdW-DF2 missed our pass mark (0.2 eV and 25%, with differences under 50% off and 85% right in sign). Trends between faces are barely tested. No measured case had a halogen, a precursor or a large ligand, or was on Mo or a compound."], "this_network": {"fragments": 57, "steps": {"with a saddle": 87, "with no saddle on their lowest proposed path": 3, "with an estimated top": 2, "dropped, since a fragment of theirs falls apart by itself": 2, "left out for want of a value": 1}, "layers": 17, "left_out": ["NH3* + Cl* → NH2* + HCl*"]}, "how_steps_are_given": "Each functional's list is the reaction energy and the barrier (electronic, in eV), and log10 of the rate constant per second at 200, 300 and 400 °C. All are for the bare face, and count from reactants that lie apart, so crowding changes them. A rate is the constant times each reactant's coverage, and a landing's is for one site at its dose's pressure. The bonds and the prefactor are rev-vdW-DF2's, and the prefactor goes with the electronic barrier at 300 °C. The lists of fastest steps rank only scissions, chosen transfers and desorption, and not additions or most other reverse steps, which may be faster.", "cycle": {"simulation": "rev-vdW-DF2's at 200 °C", "outcome": "self-limited growth", "its last cycle's balance for each Rh atom, to two figures, without traces but with side reactions, which an endless supply of gas can make huge": "0.34 [RhCl(CO)2]2(g) + 0.32 RhCl(CO)2(g) + 0.28 NH3(g) → Rh(s) + 0.078 Cl2(g) + 2 CO(g) + 0.14 N2(g) + 0.84 HCl(g)", "route": "One closed route along that cycle's net flows, for one unit of Rh. Others run beside it, so its net reaction needn't be the balance.", "net": {"reaction": "1/2 [RhCl(CO)2]2(g) + 1/3 NH3(g) → Rh(s) + 2 CO(g) + 1/6 N2(g) + HCl(g)", "electronic energy, and free energy at 200, 300 and 400 °C with each gas at 1 bar, in eV": {"rev-vdW-DF2": [1.94, 0.19, -0.12, -0.44], "r²SCAN+rVV10": [2.14, 0.4, 0.08, -0.24], "optB88-vdW": [1.95, 0.2, -0.12, -0.44], "RPBE": [1.97, 0.22, -0.1, -0.41]}, "agreement": "The functionals disagree on the sign at 300 °C, where they differ by up to 0.20 eV, or 190% of its mean size.", "by_other_methods": {"about": "Enthalpy at 298 K, partly from measurement. The gases and the solid's free atoms are in each method, in Gaussians, with rev-vdW-DF2's vibrations. The atoms condense by their elements' measured enthalpies of sublimation (CRC Handbook, 2000), and a compound forms from its elements in rev-vdW-DF2. It has no spin–orbit coupling, whose lowering of a heavy atom would put deposition further downhill. No rate or simulation uses it. Against the tabulated enthalpies of 12 reductions of gaseous halides and oxides by H₂, the mean absolute error was 0.46 eV (20% of the mean size) in ωB97M-V, 0.55 (23%) in ωB97M(2) and 0.35 (15%) in CCSD(T). So ωB97M-V missed our pass mark (0.5 eV and 15%). On the 26 reactions by which the slabs' methods were checked, the mean absolute error was 0.72 eV (21% of the mean size) in ωB97M-V, 0.85 (25%) in ωB97M(2) and 0.32 (9.4%) in CCSD(T). On the 3 that burn ligands, the mean absolute error was 1.68 eV (2.7% of the mean size) in ωB97M-V, 1.68 (2.7%) in ωB97M(2) and 0.32 (2.1%) in CCSD(T) (on the 1 that gave a value). No scored case had Rh or Ir.", "enthalpy_at_25_°C_eV": {"ωB97M-V": 0.76, "ωB97M(2)": 1.32}}}, "doses": [{"dose": "[RhCl(CO)2]2", "sum": "1/2 [RhCl(CO)2]2(g) → Rh(s) + 2 CO(g) + Cl*", "steps": [{"step": "[RhCl(CO)2]2(g) → 2 RhCl(CO)2*", "times": "1/2", "rev-vdW-DF2": [-5.65, 0.0, 3.6, 3.6, 3.5], "r²SCAN+rVV10": [-6.49, 0.0, 3.6, 3.6, 3.5], "optB88-vdW": [-5.53, 0.0, 3.6, 3.6, 3.5], "RPBE": [-3.07, 0.0, 3.6, 3.5, 2.6]}, {"step": "RhCl(CO)2* → RhCl(CO)* + CO*", "rev-vdW-DF2": [-0.35, 0.05, 12.2, 12.3, 12.4], "r²SCAN+rVV10": [-0.36, 0.04, 12.4, 12.5, 12.5], "optB88-vdW": [-0.35, 0.04, 12.3, 12.4, 12.5], "RPBE": [-0.4, 0.04, 12.4, 12.4, 12.5], "bonds_at_the_saddle": "Rh–C 2.43 Å", "log10_prefactor": 12.8}, {"step": "RhCl(CO)* → RhCl* + CO*", "rev-vdW-DF2": [0.1, 0.39, 8.8, 9.5, 10.0], "r²SCAN+rVV10": [0.17, 0.36, 9.1, 9.8, 10.3], "optB88-vdW": [0.09, 0.39, 8.8, 9.5, 10.1], "RPBE": [-0.09, 0.41, 8.5, 9.3, 9.8], "bonds_at_the_saddle": "Rh–C 2.72 Å", "log10_prefactor": 12.9}, {"step": "RhCl* → Rh* + Cl*", "rev-vdW-DF2": [-0.23, 0.17, 10.5, 10.8, 11.0], "r²SCAN+rVV10": [-0.38, 0.08, 11.5, 11.7, 11.7], "optB88-vdW": [-0.2, 0.17, 10.5, 10.8, 11.0], "RPBE": [0.12, 0.41, 8.0, 8.7, 9.3], "bonds_at_the_saddle": "Rh–Cl 2.54 Å", "log10_prefactor": 12.3}, {"step": "CO* → CO(g)", "times": "2", "rev-vdW-DF2": [2.12, 2.12, -6.1, -2.3, 0.3], "r²SCAN+rVV10": [2.33, 2.33, -8.4, -4.2, -1.3], "optB88-vdW": [2.06, 2.06, -5.5, -1.8, 0.7], "RPBE": [1.66, 1.66, -1.3, 1.7, 3.7], "log10_prefactor": 16.3}, {"step": "Rh* → Rh(s)", "reaction_energy_eV": {"rev-vdW-DF2": -0.83, "r²SCAN+rVV10": -0.84, "optB88-vdW": -0.76, "RPBE": -0.67}}]}, {"dose": "NH3", "sum": "1/3 NH3(g) + Cl* → 1/6 N2(g) + HCl(g)", "steps": [{"step": "NH3(g) → NH3*", "times": "1/3", "rev-vdW-DF2": [-1.17, 0.0, 5.3, 5.2, 5.2], "r²SCAN+rVV10": [-1.29, 0.0, 5.3, 5.2, 5.2], "optB88-vdW": [-1.16, 0.0, 5.3, 5.2, 5.2], "RPBE": [-0.64, 0.0, 5.3, 5.2, 5.2]}, {"step": "NH3* → NH2* + H*", "times": "1/3", "rev-vdW-DF2": [-0.17, 0.98, 3.0, 4.5, 5.6], "r²SCAN+rVV10": [-0.27, 0.96, 3.2, 4.7, 5.8], "optB88-vdW": [-0.14, 1.03, 2.4, 4.1, 5.2], "RPBE": [0.01, 1.15, 1.2, 3.0, 4.3], "bonds_at_the_saddle": "N–H 1.43 Å", "log10_prefactor": 13.1}, {"step": "NH2* → NH* + H*", "times": "1/3", "rev-vdW-DF2": [-0.17, 1.12, 3.4, 5.1, 6.4], "r²SCAN+rVV10": [-0.25, 1.15, 3.1, 4.9, 6.1], "optB88-vdW": [-0.1, 1.18, 2.8, 4.6, 5.9], "RPBE": [-0.01, 1.22, 2.3, 4.2, 5.6], "bonds_at_the_saddle": "N–H 1.56 Å", "log10_prefactor": 15.0}, {"step": "NH* → H* + N*", "times": "1/3", "rev-vdW-DF2": [0.2, 1.38, 0.4, 2.7, 4.3], "r²SCAN+rVV10": [0.18, 1.46, -0.4, 2.0, 3.8], "optB88-vdW": [0.23, 1.43, -0.1, 2.3, 4.0], "RPBE": [0.2, 1.39, 0.3, 2.6, 4.3], "bonds_at_the_saddle": "N–H 1.49 Å", "log10_prefactor": 14.9}, {"step": "Cl* + H* → HCl(g)", "note": "No minimum was found for HCl*, whose pieces stand for it.", "rev-vdW-DF2": [2.08, 2.08, -6.7, -2.9, -0.2], "r²SCAN+rVV10": [2.45, 2.45, -10.7, -6.2, -3.0], "optB88-vdW": [2.03, 2.03, -6.2, -2.5, 0.1], "RPBE": [1.33, 1.33, 1.3, 3.7, 5.4], "log10_prefactor": 15.4}, {"step": "2 N* → N2*", "times": "1/6", "rev-vdW-DF2": [0.43, 1.8, -6.8, -3.4, -1.0], "r²SCAN+rVV10": [0.47, 1.93, -8.1, -4.5, -2.0], "optB88-vdW": [0.36, 1.71, -5.8, -2.6, -0.4], "RPBE": [0.34, 1.66, -5.3, -2.2, 0.0], "bonds_at_the_saddle": "N–N 1.89 Å", "log10_prefactor": 12.5}, {"step": "N2* → N2(g)", "times": "1/6", "rev-vdW-DF2": [0.74, 0.74, 9.1, 10.4, 11.3], "r²SCAN+rVV10": [0.94, 0.94, 7.0, 8.6, 9.8], "optB88-vdW": [0.65, 0.65, 10.1, 11.2, 12.0], "RPBE": [-0.09, 0.0, 13.0, 13.1, 13.1], "log10_prefactor": 16.9}]}]}, "competing_reactions": {"fastest_steps_of_each_reactant_and_ligand": {"RhCl(CO)2*": [{"step": "RhCl(CO)2* → RhCl(CO)* + CO*", "values": "as above"}, {"step": "RhCl(CO)2* → Rh(CO)2* + Cl*", "rev-vdW-DF2": [-0.5, 0.09, 11.5, 11.6, 11.7], "r²SCAN+rVV10": [-0.59, 0.06, 11.8, 11.9, 12.0], "optB88-vdW": [-0.47, 0.1, 11.4, 11.5, 11.7], "RPBE": [-0.42, 0.14, 10.9, 11.2, 11.3], "bonds_at_the_saddle": "Rh–Cl 3.14 Å", "log10_prefactor": 12.4}, {"step": "RhCl(CO)2* + H* → Rh(CO)2* + Cl* + H*", "note": "Its top isn't a converged saddle, but is held where a learned potential's was. No minimum was found for HCl*, whose pieces stand for it.", "rev-vdW-DF2": [-0.5, -2.2, 0.7, 2.8], "r²SCAN+rVV10": [-0.59, 1.68, -4.0, -0.8, 1.5], "optB88-vdW": [-0.47, 1.48, -1.9, 1.0, 3.0], "RPBE": [-0.42, 1.41, -1.0, 1.7, 3.6], "log10_prefactor": 14.0}, {"step": "RhCl(CO)2* → RhCl(CO)2(g)", "rev-vdW-DF2": [4.02, 4.02, -24.6, -17.2, -12.1], "r²SCAN+rVV10": [4.56, 4.56, -30.3, -22.0, -16.1], "optB88-vdW": [3.98, 3.98, -24.1, -16.9, -11.8], "RPBE": [2.44, 2.44, -7.8, -3.4, -0.3], "log10_prefactor": 18.1}], "NH3*": [{"step": "NH3* + O* → NH2* + OH*", "rev-vdW-DF2": [-0.2, 0.51, 6.6, 7.4, 7.9], "r²SCAN+rVV10": [-0.25, 0.55, 6.3, 7.1, 7.7], "optB88-vdW": [-0.2, 0.51, 6.7, 7.4, 7.9], "RPBE": [-0.16, 0.5, 6.7, 7.5, 8.0], "bonds_at_the_saddle": "N–H 1.54 Å, H–O 1.07 Å", "log10_prefactor": 11.9}, {"step": "NH3* → NH3(g)", "rev-vdW-DF2": [1.17, 1.17, 3.5, 5.5, 6.8], "r²SCAN+rVV10": [1.29, 1.29, 2.2, 4.3, 5.8], "optB88-vdW": [1.16, 1.16, 3.6, 5.5, 6.8], "RPBE": [0.64, 0.64, 9.1, 10.1, 10.7], "log10_prefactor": 15.7}, {"step": "NH3* → NH2* + H*", "values": "as above"}], "CO*": [{"step": "CO* → CO(g)", "values": "as above"}, {"step": "CO* → C* + O*", "rev-vdW-DF2": [0.24, 2.0, -8.6, -5.0, -2.5], "r²SCAN+rVV10": [0.05, 2.01, -8.7, -5.1, -2.5], "optB88-vdW": [0.37, 2.13, -10.0, -6.1, -3.4], "RPBE": [0.64, 2.31, -11.9, -7.7, -4.8], "bonds_at_the_saddle": "C–O 1.87 Å", "log10_prefactor": 12.6}]}, "the_precursor_alone": {"about": "One dose and purge of the precursor on the clean face at 400 °C, in rev-vdW-DF2's simulation.", "gases_given_off_less_taken_up_per_nm2": {"CO(g)": 5100, "RhCl(CO)2(g)": -2600, "Cl2(g)": 1300, "[RhCl(CO)2]2(g)": -4.0, "Cl(g)": 0.021}, "left_on_each_nm2": {"Cl*": 6.9}, "doubt": "For its gases to leave at 400 °C, the model's crowding has to weaken their binding: Cl2's by at least 2.6 eV. On a real face they may stay, or react in another way.", "one_of_its_routes": "RhCl(CO)2(g) → Rh(s) + 1/2 Cl2(g) + 2 CO(g)", "steps": [{"step": "RhCl(CO)2(g) → RhCl(CO)2*", "rev-vdW-DF2": [-4.02, 0.0, -1.6, 0.5, 2.0], "r²SCAN+rVV10": [-4.56, 0.0, -2.8, -0.5, 1.1], "optB88-vdW": [-3.98, 0.0, -1.8, 0.4, 1.8], "RPBE": [-2.44, 0.0, 1.5, 3.0, 3.6]}, {"step": "RhCl(CO)2* → RhCl(CO)* + CO*", "values": "as above"}, {"step": "RhCl(CO)* → RhCl* + CO*", "values": "as above"}, {"step": "RhCl* → Rh* + Cl*", "values": "as above"}, {"step": "CO* → CO(g)", "times": "2", "values": "as above"}, {"step": "2 Cl* → Cl2(g)", "times": "1/2", "note": "No minimum was found for Cl2*, whose pieces stand for it.", "rev-vdW-DF2": [4.83, 4.83, -35.2, -26.4, -20.2], "r²SCAN+rVV10": [5.54, 5.54, -42.8, -32.6, -25.5], "optB88-vdW": [4.77, 4.77, -34.6, -25.9, -19.8], "RPBE": [3.73, 3.73, -23.5, -16.7, -12.0], "log10_prefactor": 16.1}, {"step": "Rh* → Rh(s)", "values": "as above"}]}, "by_thermodynamics": {"about": "Each reactant's most favourable overall reaction by itself or with the film, whatever its rate, among the calculated solids and this network's gases, by rev-vdW-DF2's free energy at 300 °C.", "[RhCl(CO)2]2": {"reaction": "[RhCl(CO)2]2(g) → 2 Rh(s) + 2 C(s) + 2 CO2(g) + Cl2(g)", "electronic energy, and free energy at 200, 300 and 400 °C with each gas at 1 bar, in eV": {"rev-vdW-DF2": [-0.03, -0.9, -1.07, -1.24], "r²SCAN+rVV10": [0.23, -0.64, -0.81, -0.98], "optB88-vdW": [0.19, -0.68, -0.85, -1.02], "RPBE": [0.94, 0.07, -0.1, -0.27]}, "agreement": "The functionals agree on the sign at 300 °C, where they differ by up to 0.97 eV, or 137% of its mean size."}, "NH3": {"reaction": "NH3(g) → 3/2 H2(g) + 1/2 N2(g)", "electronic energy, and free energy at 200, 300 and 400 °C with each gas at 1 bar, in eV": {"rev-vdW-DF2": [0.84, -0.01, -0.12, -0.24], "r²SCAN+rVV10": [0.99, 0.14, 0.03, -0.09], "optB88-vdW": [0.77, -0.08, -0.19, -0.31], "RPBE": [0.8, -0.05, -0.16, -0.28]}, "agreement": "The functionals disagree on the sign at 300 °C, where they differ by up to 0.22 eV, or 176% of its mean size."}}, "decomposition_in_the_gas": {"method": "Single points in Gaussian bases in our DFT code, on PBE0-D3(BJ) structures, for the single steps that a search with the learned potential OrbMol-v2 found likeliest. Saddles have transition-state theory's rates, and bonds that break without one a ceiling, from rejoining at every collision. The rates are for 10 Pa of the vapour in 100 Pa of N2, and are forward ones alone, so less is lost where the products rejoin. Surfaces, chains and routes of several steps aren't counted, and can be far faster. Against 5 measured rates of silanes' and aluminium alkyls' eliminations at high pressure, the rates were off by a mean factor of 18.1 in ωB97M-V, 19.8 in PBE0-D3(BJ) and 86.0 in r²SCAN-D4. As free-energy barriers, in ωB97M-V, 8 differences between them of over 0.2 eV (0.68 on average) were 29% off, and 100% had the right sign. So ωB97M-V missed our pass mark (tenfold, with differences under 50% off and 85% right in sign). No transition metal's rate was checked, nor the slowing at low pressure. These rates aren't in the simulation.", "[RhCl(CO)2]2": {"fastest_at_400_°C": "Rh2Cl2(CO)4 → Rh2Cl2(CO)3 + CO", "log10 of a ceiling on the calculated channels' forward rate per second at 200, 300 and 400 °C": {"ωB97M-V": [-3.2, 0.6, 3.3], "PBE0-D3(BJ)": [-6.4, -2.0, 1.1], "r²SCAN-D4": [-8.6, -3.8, -0.5], "ωB97M(2)": [-6.1, -1.8, 1.2]}, "notes_on_the_results": {"doubts": ["The splitting of Rh2Cl2(CO)4 isn't counted as decomposition. In ωB97M-V, under 0.1% of the formula units in 10 Pa are single RhCl(CO)2 at 100 °C, and 0.156% at 400 °C. The total lacks their reactions with each other, and the oligomers' own channels, but for a neutral ligand's loss."]}}, "NH3": {"fastest_at_400_°C": "NH3 → NH2 + H", "log10 of a ceiling on the calculated channels' forward rate per second at 200, 300 and 400 °C": {"ωB97M-V": [-38.2, -29.6, -23.6], "PBE0-D3(BJ)": [-36.8, -28.6, -22.7], "r²SCAN-D4": [-36.3, -28.1, -22.3], "ωB97M(2)": [-38.4, -29.8, -23.8], "CCSD(T)": [-37.9, -29.4, -23.5]}}}}, "simulated_growth": {"about": "Simulated every 25 °C. Growth is the metal's atoms a nm² in the last cycle, and counts from 0.15. It's unlimited, as in chemical vapour deposition, if it's over 30 or if a dose of the precursor by itself still deposits over a quarter as much after 200 to 1,900 s of it, on the shared steps, which lack any traps or routes that this cycle's add. That deposit may then still be changing, by tenfold or more. What one reactant deposits otherwise is named at about that share, and etching is a net loss of the metal. Such rates assume an endless supply of gas. Self-limited growth needn't be saturated, since the cycle may clear the residues that stop a reactant by itself. A window is where growth is self-limited, the metal's share of the deposit is within 9 at.% of the film's, the precursor doesn't go on depositing with its residues, and no foreign solid is named. One is named only if it's favoured at the end of every dose (in unlimited growth, of the precursor's), among the elements and the incomplete set of compounds, nearly all binary, that were calculated. The face also has to hold over one atom a nm² of each of its foreign elements, even if only in whole ligands, so a solid may be favoured within a window too. Of several, the one that gains most for each of its atoms is named, though another may be more stable. All four functionals put every checked deposition from a halide, a carbonyl or RuO4 too far uphill, by about half of its enthalpy's mean size, so a lack of growth, or etching, may be false even where they agree.", "doubt": "Its outcome depends on steps whose tops weren't found. The precursor's carbon has no sink in the model's main runs, so any that stays shuts the face, and limits the growth by assumption. A lack of deposition by the precursor alone, or a window's upper end, is therefore no sign that it's stable. In the other limit, if its carbon can also become graphite with no barrier, which may be too easy, the precursor alone first goes on depositing at 200 °C in rev-vdW-DF2. Only bare C atoms and chains become graphite, so any other fragments can jam the face, and delay that by over 100 K. RhCl3 (which is assumed to be as volatile as RhI3) leaves as fast as its vapour pressure in the model allows at 475 to 575 °C in rev-vdW-DF2; 550 to 650 °C in r²SCAN+rVV10; 525 to 650 °C in optB88-vdW. That rate is an upper bound, and the pressure can be several powers of ten off, so any etching, onset or end of growth there is unsure. Near or below the simulated amounts of N*, DFT's layers rebuild the face or react, so their saturation is unsure, and a real face may go on reacting. Whether rev-vdW-DF2 has a window rests on which adsorbates are assumed to crowd each other.", "rev-vdW-DF2": {"outcomes": {"50 to 150 °C": "no growth of Rh", "225 to 650 °C": "unlimited growth"}, "°C": [100, 150, 200, 250, 300, 350, 400], "Rh in a cycle": [0, 0.11, 1.7, 11, 81, 530, 2600], "Rh from the precursor alone, with no sink for its carbon": [0, 0.011, 0.39, 7.4, 78, 530, 2600], "Rh from the precursor alone, if its residues can form solids, and its carbon graphite, with no barrier": [0, 0.011, 0.39, 7.4, 78, 530, 2600], "still_changing_in_the_last_cycle": "50 to 75 °C", "earlier_cycles_that_did_grow_where_the_last_doesn't,_if_ten_or_more": {"75 °C": 26, "100 °C": 14}, "C left in broken ligands by its first dose": [0, 0, 0, 0, 0, 0, 0], "at_150_°C_where_the_cycles_give_no_growth": {"left_on_each_nm2": {"Cl*": 10, "N*": 6.9}, "most_limiting_step": "2 N* → N2*, in the dose and purge of NH3. Its barrier on the bare face is 1.80 eV. Made ten times faster both ways, it raises the growth a few cycles later from 0.11 to 0.34, the most of 12 tried that pile up no residue. Over the last 20 of 200 more cycles the mean growth is 0.34 with that haste, and 0.11 without."}}, "r²SCAN+rVV10": {"outcomes": {"50 to 150 °C": "no growth of Rh", "175 to 300 °C": "self-limited growth", "325 to 650 °C": "unlimited growth"}, "°C": [100, 150, 200, 250, 300, 350, 400], "Rh in a cycle": [0.021, 0.082, 1.1, 4.3, 6.3, 21, 120], "Rh from the precursor alone, with no sink for its carbon": [0, 0, 0, 0.075, 1.3, 15, 120], "Rh from the precursor alone, if its residues can form solids, and its carbon graphite, with no barrier": [0, 0, 0, 0.075, 1.3, 15, 120], "still_changing_in_the_last_cycle": "75 to 100 °C", "earlier_cycles_that_did_grow_where_the_last_doesn't,_if_ten_or_more": {"75 °C": 50, "100 °C": 30, "125 °C": 12}, "C left in broken ligands by its first dose": [0, 0, 0, 0, 0, 0, 0], "at_150_°C_where_the_cycles_give_no_growth": {"left_on_each_nm2": {"Cl*": 10, "N*": 6.9}, "most_limiting_step": "2 N* → N2*, in the dose and purge of NH3. Its barrier on the bare face is 1.93 eV. Made ten times faster both ways, it raises the growth a few cycles later from 0.082 to 0.25, the most of 10 tried that pile up no residue. Over the last 20 of 200 more cycles the mean growth is 0.25 with that haste, and 0.082 without."}}, "optB88-vdW": {"outcomes": {"50 to 125 °C": "no growth of Rh", "150 to 175 °C": "self-limited growth", "200 to 650 °C": "unlimited growth"}, "°C": [100, 150, 200, 250, 300, 350, 400], "Rh in a cycle": [0.02, 0.2, 1.5, 8.0, 65, 400, 1900], "Rh from the precursor alone, with no sink for its carbon": [0, 0.011, 0.4, 6.8, 63, 400, 1900], "Rh from the precursor alone, if its residues can form solids, and its carbon graphite, with no barrier": [0, 0.011, 0.4, 6.8, 63, 400, 1900], "still_changing_in_the_last_cycle": "75 to 100 °C", "earlier_cycles_that_did_grow_where_the_last_doesn't,_if_ten_or_more": {"50 °C": 37, "75 °C": 29, "100 °C": 21}, "C left in broken ligands by its first dose": [0, 0, 0, 0, 0, 0, 0], "at_125_°C_where_the_cycles_give_no_growth": {"left_on_each_nm2": {"Cl*": 8.1, "N*": 6.9}, "most_limiting_step": "2 N* → N2*, in the dose and purge of NH3. Its barrier on the bare face is 1.71 eV. Made ten times faster both ways, it raises the growth a few cycles later from 0.043 to 0.14, the most of 10 tried that pile up no residue. Over the last 20 of 200 more cycles the mean growth is 0.14 with that haste, and 0.043 without."}}, "RPBE": {"outcomes": {"50 to 150 °C": "no growth of Rh", "175 to 650 °C": "unlimited growth"}, "°C": [100, 150, 200, 250, 300, 350, 400], "Rh in a cycle": [0.046, 0.12, 2.6, 36, 320, 1800, 6300], "Rh from the precursor alone, with no sink for its carbon": [0, 0.097, 2.5, 36, 320, 1800, 6300], "Rh from the precursor alone, if its residues can form solids, and its carbon graphite, with no barrier": [0, 0.097, 2.5, 36, 320, 1800, 6300], "still_changing_in_the_last_cycle": "125 °C", "earlier_cycles_that_did_grow_where_the_last_doesn't,_if_ten_or_more": {"125 °C": 10, "150 °C": 56}, "C left in broken ligands by its first dose": [0, 0, 0, 0, 0, 0, 0], "at_150_°C_where_the_cycles_give_no_growth": {"left_on_each_nm2": {"Cl*": 6.9, "N*": 3.8}, "most_limiting_step": "2 Cl* → Cl2(g), in the dose and purge of [RhCl(CO)2]2. Its barrier on the bare face is 3.73 eV. Made ten times faster both ways, it raises the growth a few cycles later from 0.12 to 0.33, the most of 8 tried that pile up no residue. Over the last 20 of 200 more cycles the mean growth is 0.33 with that haste, and 0.11 without."}}, "rev-vdW-DF2, if every adsorbate crowds every other": {"50 to 175 °C": "no growth of Rh", "200 to 650 °C": "unlimited growth"}, "rev-vdW-DF2, if a metal atom can join or leave the film with one halogen, as at a kink": {"50 to 150 °C": "no growth of Rh", "175 to 200 °C": "self-limited growth", "225 to 650 °C": "unlimited growth"}}, "one_simulated_cycle": {"about": "Cycle 4 of rev-vdW-DF2's simulation at 200 °C, on each nm². Only the largest amounts are given.", "doses": [{"dose": "[RhCl(CO)2]2", "gases_given_off_less_taken_up": {"CO(g)": 3.3, "[RhCl(CO)2]2(g)": -0.57, "RhCl(CO)2(g)": -0.54, "Cl2(g)": 0.13}, "left_after_its_purge": {"Cl*": 10, "N*": 6.9}}, {"dose": "NH3", "gases_given_off_less_taken_up": {"HCl(g)": 1.4, "NH3(g)": -0.47, "N2(g)": 0.23}, "left_after_its_purge": {"Cl*": 8.9, "N*": 6.9}}]}, "simulated_window_up_to_400_°C": {"rev-vdW-DF2": "175 to 200 °C", "r²SCAN+rVV10": "175 to 300 °C", "optB88-vdW": "150 to 175 °C", "RPBE": "none", "agreement": "The functionals disagree on whether there is one.", "rev-vdW-DF2, if every adsorbate crowds every other": "none", "rev-vdW-DF2, if the steps whose tops weren't found have no barrier": "50 to 200 °C", "rev-vdW-DF2, if a metal atom can join or leave the film with one halogen, as at a kink": "175 to 200 °C", "what the precursor's own deposition leaves of each window if its carbon can also become graphite with no barrier": {"rev-vdW-DF2": "175 to 200 °C", "r²SCAN+rVV10": "175 to 300 °C", "optB88-vdW": "150 to 175 °C"}}}